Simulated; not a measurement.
{"formula": "Bi2Te2O5(TeO3)2", "space_group": "P2_1/c", "property": "point defect", "of": {"defect": "interstitial Bi"}, "method": {"name": "r²SCAN supercell at one k-point, searched from several starting structures in PBEsol, corrected for its size, and set against HSE06's band edges", "program": "VASP 6.6.1, with our DFT code for the band edges and the permittivity, and pydefect 0.10.1 for the correction", "known_error": "This sort of defect wasn't checked systematically, but donors' levels deeper than 0.1 eV were 0.4 eV from measured ones on average, and anion vacancies' 0.6 eV; formation energies were 0.5 eV off for Schottky and Frenkel pairs, nearly all in halides, and a like calculation of neutral oxygen vacancies was 0.8 eV off."}, "notes": ["Charges from +5 to −3 were calculated, in a supercell of 136 atoms whose images lie 10.7 Å apart. There, at one mean-value k-point, away from Γ, VASP relaxed 30 defect structures with PBEsol, and then, with r²SCAN, the best at each charge that the defect held. A relaxation stops, often at its first step in the second functional, once it is predicted to gain under 4 meV more in the first or 8 meV in the second, and that gain is counted. One that runs out of steps may have up to 50 meV left. The size correction (after Kumagai and Oba) uses a static permittivity of 25 to 30 by axis.", "The remaining notes are on the crystal's structure and ground state.", "Without spin–orbit coupling, the gap in r²SCAN of a compound of Pb, Bi or Po can be far wider than the real one, as it is in PbTe and Bi₂Te₃.", "With spin–orbit coupling a gap in r²SCAN is usually too narrow, so it needn't be nearer the real one than the gap without."], "caution": "Some of these results are doubtful; see the notes after them.", "structure": {"cell": {"a": 7.019, "b": 8.015, "c": 19.64, "beta": 105.76}, "sites": [["Bi", "4e", 0.143, 0.1183, 0.0778], ["Bi", "4e", 0.347, 0.6106, 0.915], ["Te", "4e", 0.0351, 0.1643, 0.2542], ["Te", "4e", 0.1827, 0.6431, 0.0722], ["Te", "4e", 0.3395, 0.1197, 0.926], ["Te", "4e", 0.4874, 0.0846, 0.7424], ["O", "4e", 0.0571, 0.6762, 0.9702], ["O", "4e", 0.0637, 0.6466, 0.3444], ["O", "4e", 0.0991, 0.0717, 0.958], ["O", "4e", 0.2062, 0.5226, 0.7666], ["O", "4e", 0.2077, 0.154, 0.7493], ["O", "4e", 0.2439, 0.169, 0.3925], ["O", "4e", 0.321, 0.6544, 0.5836], ["O", "4e", 0.3673, 0.519, 0.0373], ["O", "4e", 0.3856, 0.6033, 0.1885], ["O", "4e", 0.4616, 0.1724, 0.0218], ["O", "4e", 0.4765, 0.224, 0.6649]], "relaxed_in": "r²SCAN", "starting_structure": "a measured one from the Crystallography Open Database"}, "values": {"host_band_gap_eV": 4.07, "stable_charges": [5, 4, 3, 1, -1, -2, -3], "further_charges_may_be_stable": true, "transition_levels": [{"charges": "+5/+4", "above_valence_band_eV": 0.85, "below_conduction_band_eV": 3.22}, {"charges": "+4/+3", "above_valence_band_eV": 0.95, "below_conduction_band_eV": 3.11}, {"charges": "+3/+1", "above_valence_band_eV": 2.22, "below_conduction_band_eV": 1.85}, {"charges": "+1/-1", "above_valence_band_eV": 2.3, "below_conduction_band_eV": 1.77}, {"charges": "-1/-2", "above_valence_band_eV": 2.91, "below_conduction_band_eV": 1.16}, {"charges": "-2/-3", "above_valence_band_eV": 3.54, "below_conduction_band_eV": 0.52}], "formation_energy_with_fermi_level_at_valence_band_top_eV": {"+5": -4.3, "+4": -3.45, "+3": -2.5, "+2": 0.2, "+1": 1.94, "0": 4.3, "-1": 6.54, "-2": 9.45, "-3": 12.99}, "formation_energy_with_fermi_level_in_mid_gap_eV": 3.6, "growth_for_these_energies": {"favours_the_defect": "most", "chemical_potentials_from_elements_at_0_K_eV": {"Bi": -1.12}, "in_equilibrium_with": ["elemental Te", "solid Bi₂O(TeO₃)₂ from the Materials Project"]}, "opposite_growth": {"chemical_potentials_from_elements_at_0_K_eV": {"Bi": -1.91}, "in_equilibrium_with": ["solid TeO₂ from the Materials Project", "solid BiTeO₄ from the Materials Project"], "adds_to_formation_energy_eV": 0.79}, "unpaired_electrons": {"+5": 0, "+4": 1, "+3": 0, "+1": 0, "-1": 0, "-2": 1, "-3": 0}, "capture_of_a_carrier": {"charge_before": -1, "captures": "hole", "zero_phonon_line_eV": 2.24, "relaxation_energy_eV": 1.36, "mean_phonon_energy_meV": 28, "huang_rhys_factor": null, "classical_barrier_to_nonradiative_capture_eV": 0.14, "emission_peak_if_radiative_eV": 0.88, "emission_width_at_300_K_eV": 0.65}}, "ground_state": {"method": "r²SCAN", "program": "our DFT code", "energy_above_hull_meV_per_atom": 0, "magnetic_order": "none"}, "notes_on_the_results": {"notes": ["Aligned by the mean electrostatic potential, HSE06's valence-band top lies 0.50 eV below r²SCAN's, and its conduction-band bottom 0.27 eV above r²SCAN's, whose gap is 3.30 eV with the supercell's settings. These values leave out spin–orbit coupling, which narrows the ground state's gap by 0.27 eV. Unless it is said below, a deep level stays put while those edges move, so its depth changes by that edge's shift.", "The level (+3/+1) takes more than one electron at once (negative U), and there the charge +2 lies 0.48 eV higher. The level (+1/−1) takes more than one electron at once, but there the charge 0 lies 0.06 eV higher, so near that a negative U isn't shown.", "At a charge of +3, it has 3 O at 2.13 to 2.18 Å, and 4 O atoms have moved 0.7 to 0.8 Å off their sites. At a charge of +4, with one unpaired electron and 68% of the atoms' spin on two O and one Te, it has 3 O at 2.15 to 2.19 Å, and 5 O atoms have moved 0.7 to 0.9 Å off their sites. At a charge of +1, it has 4 O at 2.13 to 2.59 Å, and one Te atom has moved 1.1 Å away from it. At a charge of +5, it has 5 O at 2.19 to 2.55 Å, and 2 O atoms have moved 1.2 Å off their sites. At a charge of −1, it has 2 O at 2.12 to 2.26 Å, and 4 O atoms have moved 1.1 to 1.4 Å off their sites.", "From its element at 0 K, whatever else that would form, it costs 1.12 eV less.", "At a charge of −1 the defect can capture a hole from the valence-band top, which frees 2.24 eV. The atoms then move, by 25.5 amu^½ Å in mass-weighted distance, and give 1.36 eV to phonons, so the emission peaks at 0.88 eV. Of that relaxation, 0.19 eV is the correction for the cell's size, mostly for the ions' polarisation beyond it. The motion and its forces are only those within the cell. By the forces that set off that motion, the phonons' mean energy is 28 meV, and so the Huang–Rhys factor is 49. That makes the band 0.46 eV wide at half its height in the cold, and 0.65 eV at 300 K. The two states' parabolas cross 0.14 eV up, which is the classical barrier to capture without light. Any error in HSE06's gap passes into these energies. This capture is at the level (0/−1), 2.24 eV above the valence-band top and 1.83 eV below the conduction-band bottom. That isn't among the levels above, since the state at a charge of 0 misses being stable by 0.06 eV where it comes nearest. In that state, with one unpaired electron and 52% of the atoms' spin on one Te, it has 3 O at 2.08 to 2.50 Å, and 2 O atoms have moved 1.3 to 1.6 Å off their sites. Stiff modes rule the phonons' mean energy, and far softer ones the atoms' motion, so that Huang–Rhys factor can't be trusted. The hole is taken from its band's edge, though by this method it first traps itself in this crystal, by 0.53 eV, which would lower the zero-phonon line by as much. In our tests in GaN, this method's emission peaks were 0.15 to 0.9 eV too low.", "At a charge of +5 at least one starting structure didn't settle, or rearranged the whole cell, and is left out. At a charge of +5 the correction for the cell's size is 1.4 eV. It takes the charge as a point, and hasn't been tested here at so high a charge, so what rests on that state is less sure than usual.", "O₂ is taken as no richer than at 1000 K and 1 bar, and all else is at 0 K. With the Fermi level less than 0.86 eV above the valence-band top its energy is below zero, so it would form until it had pushed the Fermi level back.", "By this method, the last electron at a charge of −3 is bound hardly more deeply, if at all, than one that traps itself in the perfect crystal, which gains 0.90 eV with its self-interaction avoided. So it may belong or pass to the host, and that charge may not be stable. The charge +4 is stable by only 0.05 eV, which is within this method's error, so it may not be stable at all. Its structure at a charge of −2 and −3 isn't described here, and may differ by bonds that are broken or made. Each charge's spin was chosen in PBEsol, at a k-point that splits degenerate levels, so a higher one may be the true one. Only its likeliest places were calculated, so a lower one may have been missed. Only the nearest neighbours are listed, so longer bonds may be left out. In such a compound of Bi, HSE06's gap may be too wide as well as too narrow, and the levels' depths err with it. The edges' error also passes into the formation energies of charged states, and of those with a shallow or localised carrier.", "The remaining notes are on the crystal's structure and ground state.", "The ground state's band edges weren't searched for again with spin–orbit coupling, so its gap with that may be too wide."]}, "run_times": {"this_property": ["Our DFT code, r²SCAN single point (68 atoms, 12 k-points): 15 s on 16 vCPUs (AMD EPYC).", "Our DFT code, HSE06 single point with band energies (68 atoms, 4 k-points, bands at 3 k-points): 6.6 min on 32 vCPUs (AMD EPYC).", "Our DFT code, r²SCAN single point with band energies (68 atoms, 24 k-points, bands at 4 k-points): 29 s on 16 vCPUs (AMD EPYC).", "Our DFT code, r²SCAN DFPT Γ-point phonons, permittivity and Born charges with their ground state (68 atoms, 12 k-points, further k-points of its own for the field's response): 11 min on 16 vCPUs (AMD EPYC).", "Our DFT code, r²SCAN DFPT Γ-point phonons with their ground state (68 atoms, 40 k-points): 42 min on 16 vCPUs (AMD EPYC).", "pydefect, finite-size charge corrections, 38 runs: 2 to 5 s each on 4 vCPUs, summing to 1.8 min.", "Its runs, timed or not, include those on the perfect crystal, and any on an element, but not those behind its hull of competing phases."]}}